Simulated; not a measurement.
{"formula": "FePd2", "space_group": "I4/mmm", "property": "electric field gradients and quadrupole couplings", "method": {"name": "r²SCAN", "program": "our DFT code", "known_error": "In our tests on 74 crystals, none a known magnet or with a U, 83 quadrupole couplings lay typically 10% from the measured ones, but small ones can be far off, and in four salts with nearly degenerate d orbitals Fe's Mössbauer splittings were mostly 1.6 to 3 times too large."}, "notes": ["The gradients are for atoms at rest. Vzz is the tensor's principal value of largest size. A coupling is the size of eQVzz/h, for the isotope's tabulated quadrupole moment Q (Stone, IAEA, INDC(NDS)-0833, 2021).", "The gradient at Pd is what is left of large parts that cancel. In our repeats of gradients over 0.3 × 10²¹ V/m² that passed our other checks, our DFT code's and VASP's sizes differed by over a quarter at 3 of 36 sites of Pd and 12 of 55 of Pt.", "The gradients are those of the magnetic state, whose order, uneven filling of the orbitals or slight distortion can give a site a gradient or an asymmetry that the structure's symmetry forbids. Where it makes a site's atoms differ, the largest is given. An NQR line leaves out the hyperfine field of that order, which would split it.", "The remaining notes are on the crystal's structure and ground state.", "r²SCAN puts the magnetic metals Cr, Fe and Co too low in energy beside many of their compounds, so one that has been made can seem unstable, most of all where that element is among its competing phases.", "r²SCAN can give a metal moments that are too large, or that the real one lacks, and can choose the wrong order."], "caution": "Some of these results are doubtful; see the notes after them.", "values": {"sites": {"Fe": {"Vzz_1e21_V_per_m2": 0.94, "asymmetry": 0.0}, "Pd": {"Vzz_1e21_V_per_m2": -0.24, "asymmetry": 0.0, "Vzz_axis": "along c", "isotope": "105Pd", "quadrupole_coupling_size_MHz": 3.76, "highest_NQR_line_MHz": 1.13}}}, "structure": {"cell": {"a": 2.901, "c": 10.236}, "sites": [["Fe", "2a", 0, 0, 0], ["Pd", "4e", 0, 0, 0.3462]], "relaxed_in": "r²SCAN", "starting_structure": "a calculated one from the Alexandria database"}, "ground_state": {"method": "r²SCAN", "program": "our DFT code", "energy_above_hull_meV_per_atom": 5, "magnetic_order": "ferromagnetic"}, "notes_on_the_results": {"notes": ["At Pd, a coarser mesh of k-points changes the gradient by 8%.", "By Löwdin's projections, Pd's d orbitals hold 9.38 electrons, and dxy + dx²−y² − (dxz + dyz)/2 − dz² is −0.01, with z along the axis of Vzz. These counts move charge from anions to cations, so they compare only between sites with like neighbours, and to about 0.03 electron. A positive imbalance makes Vzz more positive, but uneven p orbitals, which aren't counted, often outweigh it.", "At Fe, a coarser mesh of k-points may change the gradient by up to a quarter, or by 0.04 × 10²¹ V/m² where it is small.", "The remaining notes are on the crystal's structure and ground state.", "The crystal's relaxation moved far from the starting structure.", "Started from a learned potential's guess instead, DFT relaxes the crystal into another form, with space group I4/mmm and 14.15 Å³ per atom, which is 7 meV per atom lower.", "The crystal lies 5 meV per atom above another structure of this formula, one from Alexandria in space group I4/mmm too, with much the same sites."]}, "run_times": {"this_property": ["Our DFT code, r²SCAN single point with electric field gradients, 2 runs (3 atoms, spin-polarised): 27 s (9,000 k-points) and 77 s (24,696 k-points) on 16 vCPUs (AMD EPYC).", "Our DFT code, r²SCAN single point (3 atoms, 6,400 k-points, spin-polarised): 62 s on 4 vCPUs (AMD EPYC).", "Together these used 32 vCPU-minutes."]}}